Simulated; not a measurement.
{"formula": "Y2Be2FeSi2O10", "space_group": "P2_1/c", "property": "Bader charges", "method": {"name": "r²SCAN+U (U = 2.5 eV on Fe), with Bader's analysis of the density", "program": "our DFT code", "known_error": "In our tests on over 100 crystals, our DFT code's and VASP's mean charges of an element differed by 0.01 e in the median, and by about 0.3 e at most, in perchlorates, where our DFT code's match a calculation with all the electrons."}, "notes": ["Sites are numbered by element in the order of the structure's list, and are given only where an element's atoms differ by 0.05 e or more.", "A Bader charge is not an oxidation state: in a salt it's usually smaller, and in an alloy it also counts how the atoms share the space.", "Our own script averages the atoms' charges, and gives any maximum of the density on a bond between two like atoms of a non-metal or metalloid to those atoms.", "The remaining notes are on the crystal's structure and ground state.", "In our tests on oxides, the gap in r²SCAN with a U missed measured ones by 0.5 eV on average, and was about as often too wide as too narrow.", "r²SCAN+U can choose the wrong magnetic order, or give one to a crystal that really has none."], "caution": "The crystal's structure or ground state is in some doubt; see the notes after the results.", "values": {"mean_charges_e": {"Y": 2.32, "Be": 1.76, "Fe": 1.45, "Si": 3.32, "O": -1.62}, "charges_of_unlike_sites_e": {"O1": -1.54, "O2": -1.59, "O3": -1.67, "O4": -1.66, "O5": -1.66}, "mean_basin_volumes_Å3": {"Y": 12.4, "Be": 1.3, "Fe": 10.0, "Si": 2.7, "O": 13.4}}, "structure": {"cell": {"a": 4.747, "b": 7.499, "c": 9.944, "beta": 90.61}, "sites": [["Y", "4e", 0.0011, 0.1071, 0.6714], ["Be", "4e", 0.4648, 0.5867, 0.3346], ["Fe", "2a", 0, 0, 0], ["Si", "4e", 0.4814, 0.2201, 0.4222], ["O", "4e", 0.2013, 0.0874, 0.1674], ["O", "4e", 0.2389, 0.0851, 0.4706], ["O", "4e", 0.3079, 0.6521, 0.1954], ["O", "4e", 0.3143, 0.1073, 0.8579], ["O", "4e", 0.324, 0.7133, 0.4506]], "relaxed_in": "r²SCAN+U (U = 2.5 eV on Fe)", "starting_structure": "a calculated one from the Materials Project"}, "ground_state": {"method": "r²SCAN+U", "program": "our DFT code", "energy_above_hull_meV_per_atom": 0, "magnetic_order": "antiferromagnetic", "kind_of_order_is_decided_in_this_method": false}, "notes_on_the_results": {"notes": ["The remaining notes are on the crystal's structure and ground state.", "The magnetic order is undecided, since the lowest states are too close to rank with confidence.", "The gap depends on the order: in r²SCAN+U and on the same k-points, another state, with a net moment of 4.0 μB per formula unit, has a gap that is 0.09 eV narrower."]}, "run_times": {"this_property": ["Our DFT code, r²SCAN+U single point with Bader charges (34 atoms, 108 k-points, spin-polarised): 92 s on 16 vCPUs (AMD EPYC)."]}}